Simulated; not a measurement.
{"formula": "Fe3Co3Ge2", "space_group": "Pmmm", "property": "magnetic moments under pressure", "method": {"name": "r²SCAN, from cells of slightly less and more volume with the shape and atoms relaxed, at 0 K", "program": "dft", "known_error": "In our tests of r²SCAN on three strongly magnetic metals, the net moment's fall with pressure was within 12% of the measured one in two of them, but three times too small in YFe₂, and in 29 crystals whose d ln m/d ln V was 1 or more, another meta-GGA found no magnetic order in half, and typically differed by a factor of two in the rest."}, "notes": ["The remaining notes are on the crystal's structure and ground state.", "r²SCAN puts the magnetic metals Cr, Fe and Co too low in energy beside many of their compounds, so one that has been made can seem unstable, most of all where that element is among its competing phases.", "r²SCAN can give a metal moments that are too large, or that the real one lacks, and can choose the wrong order."], "structure": {"cell": {"a": 3.969, "b": 3.965, "c": 5.902}, "sites": [["Fe", "1a", 0, 0, 0], ["Fe", "2s", 0.5, 0, 0.2497], ["Co", "1c", 0, 0, 0.5], ["Co", "1f", 0.5, 0.5, 0], ["Co", "1h", 0.5, 0.5, 0.5], ["Ge", "2r", 0, 0.5, 0.2511]], "relaxed_in": "r²SCAN", "starting_structure": "a calculated one from the Alexandria database"}, "values": {"log_moment_slope_with_log_volume": 0.69, "hydrostatic_bulk_modulus_GPa": 192}, "ground_state": {"method": "r²SCAN", "program": "dft", "energy_above_hull_meV_per_atom": 70, "magnetic_order": "ferromagnetic"}, "notes_on_the_results": {"notes": ["With 2% less and more volume (steps of 0.02 in ln V), and the shape and atoms relaxed, in the same magnetic order, the pressure changes by +4.08 and −3.61 GPa, which is a bulk modulus of 192 GPa. Each 1% of volume changes a by 0.28%, b by 0.30% and c by 0.42%.", "The integral of the spin density's size, which is 1.64 μB per atom, changes by −1.29% when squeezed and by +1.47% when stretched, so d ln m/d ln V is 0.69. The net moment changes by −0.111 and +0.138 μB per formula unit."]}, "run_times": {"this_property": ["r²SCAN relaxation in a fixed cell, 8 runs (8 atoms, 972 k-points, spin-polarised): from 16 s (1 step) to 43 s (3 steps) on 16 vCPUs (AMD EPYC), summing to 4.0 min."]}}